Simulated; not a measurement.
{"film": "amorphous In–Zn oxide (In:Zn = 2:1)", "defect": "one added H", "series": "Added H atoms in amorphous In–Zn oxide (In:Zn = 2:1), from site to site", "method": "Plane-wave PAW DFT in our DFT code, at the one k-point (¼, ¼, ¼) and at the film's own fixed lattice. r²SCAN found the structures, with the middle of a smooth cutoff at 330 eV in the searches and then at 540 eV. HSE06, DD-PBE0 and HISS are single points at those structures, at 510 eV. DD-PBE0 has 1/ε∞ = 0.246 of exact exchange, by the film's calculated ε∞, and HISS is a double range-separated hybrid. An even number of electrons was relaxed without spin, and then tested for a lower magnetic state in r²SCAN, but in the hybrids only at saddles with a narrow gap. \"HSE06, relaxed\" is no single point, but has each structure converged again in HSE06. At each charge DFT relaxed starting structures about the site, and for a full shell that stayed there a learned potential proposed more. The lowest form at the site was taken, which needn't be the lowest in the cell. Where hops were searched, it then settled, step by step, into any lower minimum that it reaches with its electrons kept, either over less than 0.2 eV or, if that minimum is no hop away, by a way no higher than its lowest hop. Values are for the settled form unless they say otherwise. H was searched throughout one sphere, of radius 3.5 Å about an O, so its forms lie at different places. At +1 it's a hydroxyl. At −1 it was searched as H⁻ on metal, and separately as a hydroxyl beside two electrons that metals trap within 4.2 Å of the H, and a level takes the lower of those in each method unless it says otherwise. That second search mostly began by drawing two metals together as the O between them made way. It had no learned potential, hops or settling, so how fast its form arises is unknown, and charge 0 wasn't started from it. A formation energy has the Fermi level at the conduction edge, counts O from ½O₂ and H from ½H₂ at rest, and has Kumagai and Oba's correction for a charge's images. A level (q/q′) is the Fermi level at which those charges tie. Levels are counted from the same method's conduction edge in the perfect cell, with its atoms at rest, so a negative one is in the gap and a positive one in the band. That edge is at Γ, from a 2×2×2 mesh. Electrons that spread over more than a quarter of the atoms are the band's, and give no value. Atoms' shares and charges, lengths and harmonic wavenumbers are r²SCAN's. A free energy adds the ideal gas and three modes for each atom that comes or goes, and no other change in the film's vibrations or edges. To see whether the glass itself had relaxed, each full shell's form was undone, with any missing O put back in the best of up to 25 holes. A form one hop away wasn't, and may include such a gain. It's the end of one of the lowest few hops, and others may end lower. In, Ga and Zn count as bonded to O within 2.65, 2.35 and 2.5 Å, and to H within 2.45, 2.2 and 2.25. A bond to O is broken or made if it passes that by 0.15 Å on both sides. Coordinates are in Å from the O, the vacant site, the H or the middle of two H.", "film's_making": "The film is modelled by 8 cubic, periodic and stoichiometric cells of 168 atoms, with no surface and no hydrogen of their own. A learned potential cooled each from a melt, at 30 K/ps from 1,900 to 700 K, at no pressure. Most compositions were cooled more slowly, but those like this one then tend to crystallise. r²SCAN relaxed the cells to zero pressure, though a cube keeps a shear stress of about 1 GPa, and aged them: it put a vacancy (neutral, and +2) or a proton at each O, or a hydride beside each metal atom, relaxed, undid that and relaxed again, and kept any form that was over 0.04 eV lower with no O–O or metal–metal bond. A wider search can still find lower ones. A sputtered or ALD film isn't made so, and its structure may differ.", "known_errors": "At 34 sites r²SCAN's search was repeated with twice the effort and another seed. Of their 60 forms, 49 kept their energy within 0.05 eV. Seven came out lower, by up to 0.4 eV (about 30% of r²SCAN's gap), and four higher, by up to 0.75. Forms in five compositions were relaxed again in cells eight times as large, in r²SCAN at the lower cutoff and with no new search. Some bare vacancies then gave their electrons to the band, and fell by 0.4 to 1.5 eV (30% of r²SCAN's gap or more), so the small cell can hold forms that a film wouldn't. They were all three neutral ones whose filled level lay within 0.3 eV of the conduction edge, three of 13 from there to 0.7, and seven of nine at +1 within 0.6, but none of 13 deeper forms. With electrons kept at the defect, 39 levels moved by 0.05 eV (root mean square; 4% of that gap), and 81 formation energies by 0.06, but 20 others, in which more than five atoms move over 0.5 Å, by 0.18 (15%). At the same structures, 16 r²SCAN levels differed in VASP by 0.04 eV, and 40 formation energies by 0.07 (root mean squares; 3 and 5% of the gap). From each method's conduction edge, 29 levels lay on average 0.57 eV higher in r²SCAN than in the RPA with G₀W₀'s edge, and 0.40 higher in HSE06 (19 and 14% of G₀W₀'s gap). DD-PBE0's and HISS's differed from the RPA's by 2 and 5% of it (root mean squares), though their gaps are 17% wider. Those tests were made before the hydroxyl was searched at −1. With about twice the starts its energy stayed within 0.05 eV at 17 of 24 sites, fell at six, by up to 0.3 eV (about 25% of r²SCAN's gap), and rose at one, by 0.4. A site then also starts from the whole cell's other minima, which lowered about one in eight, by a median of 0.3 eV and up to 1.2. Others may be missed by as much. In cells eight times as large, 20 forms with two electrons trapped beside one H were relaxed again too. Five of the nine whose filled level lay over r²SCAN's conduction edge or within 0.3 eV of it gave them to the band, but none of 11 deeper ones. With their electrons kept, their levels moved by 0.05 eV (root mean square; 3% of r²SCAN's gap). With the hydroxyl, 13 r²SCAN levels differed in VASP by 0.02 eV (2% of the gap), and 11 lay on average 0.57 eV over the RPA's, HSE06's 0.36 over, DD-PBE0's 0.04 under and HISS's 0.06 over (19, 12, 1 and 2% of G₀W₀'s gap). The correction for images puts its whole charge at the H, which by a model of two point charges lowers its level by about 0.02 eV.", "lab_check": "We found no measured thermodynamic level or formation energy of this defect in an amorphous film, so those and their trends with composition are unchecked. r²SCAN and HSE06 make H a shallow donor in crystalline ZnO, In₂O₃ and β-Ga₂O₃, as H or muonium is observed to be, while DD-PBE0 and HISS put its (+1/−1) level 0.3 eV under β-Ga₂O₃'s conduction edge. In dense amorphous InGaZnO₄ each method makes the lowest H⁺ stabler than the lowest H⁻ up to the conduction edge, in all eight cells, and in HSE06 no neutral atom was stable at any of 58 sites, as measured carriers and muons imply. A hydroxyl beside two trapped electrons, which was searched after that check, is stabler than the cell's lowest H⁺ at the edge in one of them in DD-PBE0 and HISS, and in none in r²SCAN or HSE06. With no bar set, H⁻'s filled level there (at the 50 or so sites where it stood out from the valence band) was on average 27% shallower in HSE06 than a measured state that grows with H but may be OH's, and 3 to 6% deeper in HISS and DD-PBE0. Five of hydrogen's harmonic wavenumbers in crystalline ZnO and In₂O₃ were 5.3% from measured ones in r²SCAN (root mean square, with the stretches' anharmonicity taken out), which just misses our bar of 5%. HSE06's gap of amorphous InGaZnO₄ is 21% under measured ones, and DD-PBE0's and HISS's are 8 to 9% over.", "cell": {"atoms": "In48 Zn24 O96", "side_Å": 13.01, "film's_density_g/cm³": 6.48}, "site": "cell 6, site 158, an O that was chosen at random, apart from its cell's others", "cell's_gap_eV": {"r²SCAN": 0.78, "HSE06": 1.84, "DD-PBE0": 2.48, "HISS": 2.74, "HSE06, relaxed": 1.9}, "calculated_static_permittivity_in_the_correction": 14.2, "charges": [{"charge": "+1", "starting_structures": "52, of which 9 went to another place or bonding", "hydrogen_is": "a hydroxyl", "hydrogen": [{"nearest_O_Å": 0.972, "next_O_Å": 2.59, "between_those_O_Å": 3.05, "nearest_O's_metals": "Zn at 2.11 Å (4 O), In at 2.35 Å (6 O), In at 2.44 Å (6 O)", "Bader_charge_e": 0.57}], "from_the_chosen_site_Å": 2.73, "film's_change": {"furthest_move": "Zn by 0.35 Å", "bonds_broken": "1 Zn–O"}, "atoms_within_3.5_Å_xyz": "H 0.00 0.00 0.00; O -0.49 -0.82 -0.19; Zn 1.25 -1.82 -0.81; O 2.47 -0.30 -0.72; O -2.00 1.46 -0.78; O 1.41 -0.67 2.11; In -1.93 -0.26 -1.97; In -0.24 -2.00 1.92; In -2.71 0.32 0.86; O 0.67 2.68 0.76; In -0.56 2.97 -0.95; O -2.14 -1.14 2.18; O -0.31 0.07 -3.29; Zn -0.24 2.27 2.46; O 1.26 2.56 -1.87; O 0.86 -3.25 0.61", "H's_wavenumbers_cm⁻¹": [3665, 868, 762], "formation_energy_eV": {"r²SCAN": -1.25, "HSE06": -1.13, "DD-PBE0": -0.85, "HISS": -0.85, "HSE06, relaxed": -1.09}, "of_which_the_images'_correction_in_r²SCAN_eV": 0.09}, {"charge": "0", "searched_without": "any start from the hydroxyl beside trapped electrons, which with one electron may be a form too, and the lowest", "starting_structures": "2, of which 2 gave electrons to the conduction band", "no_form": "r²SCAN found none here, and the hybrids weren't tried."}, {"charge": "−1", "searched_as": "H⁻ on metal", "starting_structures": "45, of which 7 went to another place or bonding and 13 gave electrons to the conduction band", "hydrogen_is": "H on metal", "hydrogen": [{"nearest_O_Å": 2.494, "its_metals": "Zn at 1.67 Å (4 O), In at 1.86 Å (5 O)", "Bader_charge_e": -0.45}], "from_the_chosen_site_Å": 2.67, "film's_change": {"furthest_move": "O by 1.56 Å", "move_over_0.5_Å": "2 O", "bonds_broken": "1 In–O and 1 Zn–O", "bonds_made": "2 In–O"}, "atoms_within_3.5_Å_xyz": "H 0.00 0.00 0.00; Zn -0.27 -0.76 -1.46; In 1.52 0.18 1.05; O -1.47 -1.99 -0.32; O 1.40 2.27 0.09; O 0.13 1.22 2.40; In -0.87 2.39 0.97; O 1.16 0.51 -2.41; O -1.34 2.35 -1.06; O 1.14 -1.42 2.32; O 2.63 -1.32 -0.35; O -2.77 1.11 0.89; In 0.55 2.43 -1.88; O -1.88 -0.23 -2.53; In -0.38 -2.77 1.53; Zn 2.92 0.19 -1.52; In -2.94 -1.17 1.00; O -1.66 -1.27 2.67; O 0.54 -2.13 -2.61", "H's_wavenumbers_cm⁻¹": [1660, 894, 677], "highest_filled_Kohn–Sham_level_with_over_8%_on_H,_where_near_or_over_the_valence_edge_eV": {"r²SCAN": -0.4, "HSE06": -1.31, "DD-PBE0": -1.96, "HISS": -2.12, "HSE06, relaxed": -1.38}, "formation_energy_eV": {"r²SCAN": 1.9, "HSE06": 1.87, "DD-PBE0": 1.58, "HISS": 1.59, "HSE06, relaxed": 1.84}, "of_which_the_images'_correction_in_r²SCAN_eV": 0.1, "to_add_for_a_free_energy_eV": {"for its H, against 0.05 bar of H₂": {"100 °C": 0.32}}}, {"charge": "−1", "searched_as": "a hydroxyl beside two trapped electrons", "starting_structures": "96, of which 73 gave electrons to the conduction band", "hydrogen_is": "a hydroxyl", "hydrogen": [{"nearest_O_Å": 0.99, "next_O_Å": 1.58, "between_those_O_Å": 2.57, "nearest_O's_metals": "Zn at 1.96 Å (4 O), In at 2.12 Å (6 O)", "Bader_charge_e": 0.6}], "trapped_electrons": {"of_the_highest_filled_level": "In with 4 O has 17% (and gains 0.54 e), In with 4 O has 17% (and gains 0.53 e)", "closest_of_those_metals": "In–In at 2.77 Å, against 3.27 in the perfect film"}, "from_the_chosen_site_Å": 2.78, "film's_change": {"furthest_move": "O by 1.62 Å", "move_over_0.5_Å": "4 O and 1 In", "bonds_broken": "4 In–O", "bonds_made": "2 In–O and 2 Zn–O"}, "atoms_within_3.5_Å_xyz": "H 0.00 0.00 0.00; O -0.03 -0.61 0.78; O -0.08 0.88 -1.31; In -0.06 -2.47 -0.23; Zn -1.82 -0.67 1.57; In -1.49 2.10 -0.37; In 1.90 1.78 -0.52; O -2.69 0.49 0.31; O 2.67 0.35 0.89; In -0.92 -0.18 -2.87; O 2.08 -1.96 -1.03; Zn 2.08 -1.31 2.05; O -1.34 -2.16 -2.01; O 0.31 3.35 -0.39; O -1.72 -2.66 1.34; O 1.12 -2.90 1.57", "H's_wavenumbers_cm⁻¹": [3136, 1119, 972], "trapped_electrons'_Kohn–Sham_level_eV": {"r²SCAN": -0.06, "HSE06": -0.58, "DD-PBE0": -1.2, "HISS": -1.06, "HSE06, relaxed": -0.74}, "formation_energy_eV": {"r²SCAN": 1.18, "HSE06": 0.82, "DD-PBE0": 0.55, "HISS": 0.48, "HSE06, relaxed": 0.78}, "of_which_the_images'_correction_in_r²SCAN_eV": 0.07, "relaxed_at_+1,_in_r²SCAN_at_the_lower_cutoff": {"over_the_form_given_at_+1_eV": 0.93, "film's_furthest_atom_from_its_first_place_Å": 1.46}}], "level_(+1/−1)_from_the_conduction_edge_eV": {"r²SCAN": 1.22, "HSE06": 0.98, "DD-PBE0": 0.7, "HISS": 0.66, "HSE06, relaxed": 0.94}, "that_level_with_each_form_at_−1_eV": {"searched as H⁻ on metal": {"r²SCAN": 1.58, "HSE06": 1.5, "DD-PBE0": 1.21, "HISS": 1.22, "HSE06, relaxed": 1.47}, "searched as a hydroxyl beside two trapped electrons": {"r²SCAN": 1.22, "HSE06": 0.98, "DD-PBE0": 0.7, "HISS": 0.66, "HSE06, relaxed": 0.94}}, "stable_charge_at_the_conduction_edge,_before_any_hop": {"r²SCAN": "+1", "HSE06": "+1", "DD-PBE0": "+1", "HISS": "+1", "HSE06, relaxed": "+1"}, "those_methods_agree_on_it": true, "notes": ["In the second form at −1, in r²SCAN, the highest filled level lies over the conduction edge or within 0.3 eV of it, so in a larger cell the band may take its electrons."], "note_on_the_runs": "A run of rough relaxations has up to four, with the time of all and the steps of the longest.", "run_times": ["rough r²SCAN relaxations of a search, in our DFT code, 55 runs (168 to 169 atoms): 49 to 2,504 s each on 4 vCPUs (AMD EPYC, Intel Xeon).", "relaxations with a learned potential, and not DFT, 2 runs (169 atoms): 5 to 7 s each on one shared H100.", "r²SCAN relaxation and single point, in our DFT code, 4 runs (168 to 169 atoms): 157 to 259 s each on 8 vCPUs (AMD EPYC).", "single points in HSE06, DD-PBE0, HISS, with the search for lower states, in our DFT code, 2 runs (169 atoms): 43 to 46 s each on one H100.", "HSE06 relaxation and single point, in our DFT code, 3 runs (168 to 169 atoms): 20 to 28 s each on one H200.", "r²SCAN force constants by finite differences, in our DFT code, 3 runs (169 atoms): 261 to 1,119 s each on 8 vCPUs (AMD EPYC, Intel Xeon).", "rough r²SCAN relaxations of a search, in our DFT code, 2 runs (169 atoms): 89 to 321 s each on 8 vCPUs (AMD EPYC).", "single points in HSE06, DD-PBE0, HISS, with the search for lower states, in our DFT code, 2 runs (168 to 169 atoms): 42 to 46 s each on one H200.", "the molecule H₂ in each method, in our DFT code (2 atoms): 141 s on 8 vCPUs (AMD EPYC).", "HSE06 relaxation and single point, in our DFT code (169 atoms): 26 s on one H100.", "single points in r²SCAN, HSE06, DD-PBE0, HISS, with the search for lower states, in our DFT code (168 atoms): 130 s on one H200.", "single points in HSE06, with the search for lower states, in our DFT code (168 atoms): 42 s on one H100."]}